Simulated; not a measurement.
{"formula": "CuBO2", "space_group": "I-42d", "property": "doping limits", "method": {"name": "r²SCAN supercells of the charged native defects, at one k-point, corrected for their size, and set against HSE06's band edges", "program": "VASP 6.6.1, with our DFT code for the band edges and the permittivity, and pydefect 0.10.1 for the correction", "known_error": "Where two crystals' limits differed by 0.75 eV or more, the one with the lower value had reached the higher measured carrier density in 26 of 26 p-type pairs, mostly against three oxides, and 36 of 47 n-type ones, and in wide gaps the limits can be too hopeful by 0.7 eV or more."}, "notes": ["The limits are from vacancies of Cu, B and O; interstitial Cu, B and O; the antisites O on Cu, O on B, Cu on O, B on O and B on Cu. Net charges are in brackets, with any spin. With its electrons paired, each is taken at its usual charges, or, if it has none, at growing charges of both signs, up to one that is too great for it, and beyond 4 only as far as its ions' full charges lead. Unpaired electrons are tried where one of those states has a level for them. A listed state needn't be the defect's stable one anywhere in the gap, and at a high charge may include carriers that the host traps beside it. The supercell has 104 atoms, and its images lie 9.7 Å apart. There, at one mean-value k-point, away from Γ, VASP relaxed 63 defect structures with PBEsol, and then, with r²SCAN, each defect's best at each charge that it held. A relaxation stops, often at its first step in the second functional, once it is predicted to gain under 4 meV more in the first or 8 meV in the second, and that gain is counted. One that runs out of steps may have up to 50 meV left. The size correction (after Kumagai and Oba) uses a static permittivity of 9.9 to 11.2 by axis.", "A limit is the Fermi level at which the first of these native defects costs nothing, and says nothing of whether a dopant dissolves or is shallow.", "The remaining notes are on the crystal's structure and ground state.", "r²SCAN binds monovalent Cu in oxides too weakly against divalent Cu and the metal, by about 0.1 eV for each Cu atom in our test against measurement. So it makes Cu₂O unstable against CuO and Cu, though the real one is stable.", "r²SCAN puts Cu's and Ag's filled d levels too high, so such a compound's gap is typically 0.8 to 1.5 eV too narrow, and can close."], "caution": "Some of these results are doubtful; see the notes after them.", "structure": {"cell": {"a": 4.326, "c": 6.856}, "sites": [["Cu", "4a", 0, 0, 0], ["B", "4b", 0, 0, 0.5], ["O", "8d", 0.3694, 0.25, 0.125]], "relaxed_in": "r²SCAN", "starting_structure": "a guess, made by putting other elements into a known structure and scaling its cell"}, "values": {"host_band_gap_eV": 2.9, "p_type_limit_above_valence_band_eV": -1.71, "n_type_limit_below_conduction_band_eV": 2.92, "growth_for_these_limits": "the best for each doping", "are_only_lower_bounds": true}, "ground_state": {"method": "r²SCAN", "program": "our DFT code", "energy_above_hull_meV_per_atom": 232, "magnetic_order": "none"}, "notes_on_the_results": {"notes": ["Aligned by the mean electrostatic potential, HSE06's valence-band top lies 1.43 eV below r²SCAN's, and its conduction-band bottom 0.35 eV above r²SCAN's, whose gap is 1.12 eV with the supercell's settings. HSE06 can make a gap this wide too narrow, and both limits too hopeful. In our tests the limits were up to 0.7 eV too hopeful in main-group oxides and nitrides, and the gaps fell shortest in salts, while those of titanates and a tantalate were about right. The chemical potentials are bounded by the crystal's competing phases, calculated in our DFT code with r²SCAN at 0 K, and by O₂ at 1000 K and 1 bar, with free energies from CODATA and the NIST-JANAF tables. Any lower form of its own formula is ignored. These energies put the crystal 232 meV per atom above its competing phases of other formulas, so it is taken as level with them, which narrows the chemical potentials' range or fixes them. No growth is in equilibrium with so unstable a crystal. Its own atoms' chemical potentials are on average 0.23 eV higher than those that are used, and one element's may be many times that, which could shift a limit either way.", "p-type limit: −1.71 eV, counted from the valence-band top into the gap, and so inside the band. Only with the Fermi level there would B on Cu (2+) cost nothing. This is with chemical potentials, counted from the elements at 0 K, of 0.00 eV for Cu, −4.24 eV for B and −1.54 eV for O, in equilibrium with elemental Cu, solid CuB₂O₄ from the Materials Project and solid CuO from the Materials Project.", "In that growth, with the Fermi level at the valence-band top, the formation energies, in the order in which the donors would pin it, are 3.42 eV for B on Cu (2+), 5.69 eV for interstitial B (3+), 6.44 eV for interstitial B (2+, spin 1/2), 3.53 eV for interstitial Cu (+), 3.95 eV for Cu on O (+), 4.34 eV for B on Cu (+, spin 1/2) and 7.18 eV for B on O (+). B on Cu (2+) has 2 O at 1.35 to 1.40 Å, where Cu had 4 O at 2.11 Å (of which 2 O are now 2.88 to 2.99 Å away), and lies 1.0 Å off the site, and one Cu atom has moved 1.6 Å towards the defect's site.", "n-type limit: 2.92 eV, counted from the conduction-band bottom into the gap. With the Fermi level there, the Cu vacancy (−) costs nothing. This is with chemical potentials, counted from the elements at 0 K, of 0.00 eV for Cu, −3.47 eV for B and −1.92 eV for O, in equilibrium with elemental Cu, solid CuB₂O₄ from the Materials Project and solid B₂O₃ from the Materials Project.", "In that growth, with the Fermi level at the conduction-band bottom, the formation energies, in the order in which the acceptors would pin it, are −2.92 eV for the Cu vacancy (−), −3.13 eV for the B vacancy (2−, spin 1/2), −3.49 eV for the B vacancy (3−), 0.18 eV for O on B (2−, spin 3/2), 0.42 eV for O on B (3−, spin 1), 0.40 eV for O on Cu (2−, spin 1/2), 0.48 eV for interstitial O (2−), 0.96 eV for O on Cu (3−), 0.88 eV for O on Cu (−, spin 1), 2.31 eV for O on B (−), 7.27 eV for B on O (3−), 7.29 eV for Cu on O (3−), 6.38 eV for Cu on O (2−, spin 1/2), 6.62 eV for B on O (2−, spin 1/2), 5.78 eV for Cu on O (−) and 6.54 eV for B on O (−). Where a defect costs more at a greater charge, by these energies it never takes that charge with the Fermi level in the gap. For O on B (5−) there is only a rough estimate from PBEsol, by which it would pin the Fermi level later. Around the Cu vacancy (−), its 4 nearest O (at first 2.11 Å away) move by under 0.05 Å on average.", "The O vacancy (2+), the O vacancy (+), O on Cu (+), O on B (+), Cu on O (3+), Cu on O (2+), B on O (3+), B on O (2+) and interstitial O (−) are left out, since each doesn't hold that charge here, and takes electrons from the valence band or from distant atoms. O on B (4−) is left out, since it gave no energy, so a limit may in truth lie deeper in the gap. Whether a defect holds a charge was tested only in PBEsol or r²SCAN, so a state that is left out might be held with the Fermi level between r²SCAN's band edge and HSE06's. The p-type limit lies beyond r²SCAN's own band edge, so such a state could pin the Fermi level sooner. One of the runs for each of O on B (+) and O on B (5−) gave no usable energy, so a cheaper form may have been missed. Far inside a band, a charge state that wasn't calculated can form first. So may one that the defect doesn't hold at the band's edge. Such a limit can therefore be too hopeful, by up to about 1 eV.", "A self-trapped hole in the perfect crystal, which isn't counted here, costs nothing with the Fermi level 0.56 eV above the valence-band top, so by this method it pins the Fermi level there first."]}, "run_times": {"this_property": ["Our DFT code, r²SCAN single point (8 atoms, 128 k-points): 5 s on 4 vCPUs (AMD EPYC).", "Our DFT code, HSE06 single point with band energies (8 atoms, 245 k-points, bands at 1 k-point): 13 min on 16 vCPUs (AMD EPYC).", "Our DFT code, r²SCAN single point with band energies (8 atoms, 7×7×7 k-mesh, bands at 4 k-points): 8 s on 4 vCPUs (AMD EPYC).", "Our DFT code, r²SCAN DFPT Γ-point phonons, permittivity and Born charges with their ground state (8 atoms, 7×7×7 k-mesh, further k-points of its own for the field's response): 22 s on 16 vCPUs (AMD EPYC).", "pydefect, finite-size charge corrections, 87 runs: 1 to 5 s each on 4 vCPUs, summing to 3.5 min.", "Its runs, timed or not, include those on the perfect crystal, and any on an element, but not those behind its hull of competing phases."]}}